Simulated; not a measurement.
{"film": "amorphous In–Ga–Zn oxide (In:Ga:Zn = 2:1:1)", "defect": "one H in an oxygen vacancy", "series": "Single H atoms in oxygen vacancies in amorphous In–Ga–Zn oxide (In:Ga:Zn = 2:1:1), from site to site", "method": "Plane-wave PAW DFT in our DFT code, at the one k-point (¼, ¼, ¼) and at the film's own fixed lattice. r²SCAN found the structures, with the middle of a smooth cutoff at 330 eV in the searches and then at 540 eV. HSE06, DD-PBE0 and HISS are single points at those structures, at 510 eV. DD-PBE0 has 1/ε∞ = 0.267 of exact exchange, by the film's calculated ε∞, and HISS is a double range-separated hybrid. An even number of electrons was relaxed without spin, and then tested for a lower magnetic state in r²SCAN, but in the hybrids only at saddles with a narrow gap. \"HSE06, relaxed\" is no single point, but has each structure converged again in HSE06. At each charge DFT relaxed starting structures about the site, and for a full shell that stayed there a learned potential proposed more. The lowest form at the site was taken, which needn't be the lowest in the cell. Where hops were searched, it then settled, step by step, into any lower minimum that it reaches with its electrons kept, either over less than 0.2 eV or, if that minimum is no hop away, by a way no higher than its lowest hop. Values are for the settled form unless they say otherwise. Only forms with the H on metal were searched, and a hydroxyl beside trapped electrons may lie lower. Further electrons count as the defect's if a metal within 4.2 Å of the H has a good share of them, so their trap may be a new bond beside it. Some starts at −1 moved metals or an O by 1 to 3 Å to make room for one, and how fast such a form arises is unknown. The learned potential followed up only the first round of those starts, and only where that gave a new or lower form. A formation energy has the Fermi level at the conduction edge, counts O from ½O₂ and H from ½H₂ at rest, and has Kumagai and Oba's correction for a charge's images. A level (q/q′) is the Fermi level at which those charges tie. Levels are counted from the same method's conduction edge in the perfect cell, with its atoms at rest, so a negative one is in the gap and a positive one in the band. That edge is at Γ, from a 2×2×2 mesh. Electrons that spread over more than a quarter of the atoms are the band's, and give no value. Atoms' shares and charges, lengths and harmonic wavenumbers are r²SCAN's. A free energy adds the ideal gas and three modes for each atom that comes or goes, and no other change in the film's vibrations or edges. To see whether the glass itself had relaxed, each full shell's form was undone, with any missing O put back in the best of up to 25 holes. A form one hop away wasn't, and may include such a gain. It's the end of one of the lowest few hops, and others may end lower. In, Ga and Zn count as bonded to O within 2.65, 2.35 and 2.5 Å, and to H within 2.45, 2.2 and 2.25. A bond to O is broken or made if it passes that by 0.15 Å on both sides. Coordinates are in Å from the O, the vacant site, the H or the middle of two H.", "film's_making": "The film is modelled by 8 cubic, periodic and stoichiometric cells of 171 atoms, with no surface and no hydrogen of their own. A learned potential cooled each from a melt, at 10 K/ps from 1,900 to 700 K, at no pressure. r²SCAN relaxed the cells to zero pressure, though a cube keeps a shear stress of about 1 GPa, and aged them: it put a vacancy (neutral, and +2) or a proton at each O, or a hydride beside each metal atom, relaxed, undid that and relaxed again, and kept any form that was over 0.04 eV lower with no O–O or metal–metal bond. A wider search can still find lower ones. A sputtered or ALD film isn't made so, and its structure may differ.", "known_errors": "At 34 sites r²SCAN's search was repeated with twice the effort and another seed. Of their 60 forms, 49 kept their energy within 0.05 eV. Seven came out lower, by up to 0.4 eV (about 30% of r²SCAN's gap), and four higher, by up to 0.75. Forms in five compositions were relaxed again in cells eight times as large, in r²SCAN at the lower cutoff and with no new search. Some bare vacancies then gave their electrons to the band, and fell by 0.4 to 1.5 eV (30% of r²SCAN's gap or more), so the small cell can hold forms that a film wouldn't. They were all three neutral ones whose filled level lay within 0.3 eV of the conduction edge, three of 13 from there to 0.7, and seven of nine at +1 within 0.6, but none of 13 deeper forms. With electrons kept at the defect, 39 levels moved by 0.05 eV (root mean square; 4% of that gap), and 81 formation energies by 0.06, but 20 others, in which more than five atoms move over 0.5 Å, by 0.18 (15%). At the same structures, 16 r²SCAN levels differed in VASP by 0.04 eV, and 40 formation energies by 0.07 (root mean squares; 3 and 5% of the gap). From each method's conduction edge, 29 levels lay on average 0.57 eV higher in r²SCAN than in the RPA with G₀W₀'s edge, and 0.40 higher in HSE06 (19 and 14% of G₀W₀'s gap). DD-PBE0's and HISS's differed from the RPA's by 2 and 5% of it (root mean squares), though their gaps are 17% wider. Those tests were made before starts that rearrange the film were added at −1. With about twice the starts, that form's energy then stayed within 0.05 eV at 11 of 16 sites, fell at two, by up to 0.7 eV (about half of r²SCAN's gap), and rose at three, by up to 0.5. In cells eight times as large, 20 forms with two electrons trapped beside one H were relaxed again too. Five of the nine whose filled level lay over r²SCAN's conduction edge or within 0.3 eV of it gave them to the band, but none of 11 deeper ones. With their electrons kept, their levels moved by 0.05 eV (root mean square; 3% of r²SCAN's gap). ", "lab_check": "We found no measured thermodynamic level or formation energy of this defect in an amorphous film, so those and their trends with composition are unchecked. In crystalline ZnO, r²SCAN makes H on an O site a shallow donor, as is observed. Five of hydrogen's harmonic wavenumbers in crystalline ZnO and In₂O₃ were 5.3% from measured ones in r²SCAN (root mean square, with the stretches' anharmonicity taken out), which just misses our bar of 5%. This defect's two were 8% low and 5% high. HSE06's gap of amorphous InGaZnO₄ is 21% under measured ones, and DD-PBE0's and HISS's are 8 to 9% over.", "cell": {"atoms": "In36 Ga18 Zn18 O99", "side_Å": 13.11, "film's_density_g/cm³": 6.1}, "site": "cell 7, site 160 (Ga2Zn), an O that was chosen at random, apart from its cell's others", "that_O_in_the_perfect_film": {"its_metals_(and_how_many_O_each_has)": "Ga at 1.83 Å (4 O), Ga at 1.84 Å (4 O), Zn at 2.03 Å (5 O)", "Bader_charge_e": -1.31, "electron's_potential_energy_over_the_mean_at_O_eV": 0.05, "atoms_within_3.5_Å_xyz": "O 0.00 0.00 0.00; Ga -0.70 1.48 0.81; Ga 1.69 -0.73 0.15; Zn -0.83 -1.52 1.07; Ga -1.65 -0.91 -1.75; O 0.90 -2.44 -0.08; O -1.96 0.56 1.87; O -1.39 0.79 -2.27; O -2.19 -1.70 -0.20; O 1.39 2.04 -1.46; O 2.35 -0.17 1.77; O 0.83 2.57 1.22; O -1.72 2.72 -0.05; O -0.09 -1.68 2.76; O -0.31 -1.71 -2.76; O 3.15 -0.39 -0.92"}, "cell's_gap_eV": {"r²SCAN": 1.35, "HSE06": 2.47, "DD-PBE0": 3.33, "HISS": 3.39, "HSE06, relaxed": 2.51}, "calculated_static_permittivity_in_the_correction": 13.8, "charges": [{"charge": "+1", "starting_structures": "28", "hydrogen_is": "H on metal", "hydrogen": [{"nearest_O_Å": 2.552, "its_metals": "Ga at 1.62 Å (3 O), Zn at 1.99 Å (4 O)", "Bader_charge_e": -0.44}], "from_the_chosen_site_Å": 0.26, "film's_change": {"furthest_move": "Ga by 0.80 Å", "move_over_0.5_Å": "1 Ga", "bonds_broken": "1 Zn–O", "bonds_made": "1 Ga–O and 1 Zn–O"}, "atoms_within_3.5_Å_xyz": "H 0.00 0.00 0.00; Ga 1.44 -0.75 0.04; Zn -1.01 -1.45 0.92; Ga -1.14 1.77 1.39; O 0.63 -2.47 -0.19; O -1.52 0.74 -2.08; O 1.19 1.87 -1.54; O 2.19 -0.27 1.65; O -2.16 0.26 1.74; O 0.60 2.49 1.17; O -2.32 -1.79 -0.37; Ga -1.96 -1.01 -1.98; O -0.25 -1.70 2.61; O 2.93 -0.50 -1.02; O -2.16 2.65 0.18; O -0.56 -1.77 -2.93", "H's_wavenumbers_cm⁻¹": [1644, 879, 672], "formation_energy_eV": {"r²SCAN": 3.02, "HSE06": 3.06, "DD-PBE0": 3.45, "HISS": 3.7, "HSE06, relaxed": 3.09}, "of_which_the_images'_correction_in_r²SCAN_eV": 0.09, "to_add_for_a_free_energy_eV": {"for its O, against 0.2 bar of O₂": {"100 °C": -0.41}, "for its H, against 0.05 bar of H₂": {"100 °C": 0.31, "250 °C": 0.43}, "note": "Those two gases can't be in equilibrium together. In H₂, water sets a far lower potential for O, which wasn't calculated."}}, {"charge": "0", "starting_structures": "11, of which 4 gave electrons to the conduction band", "hydrogen_is": "H on metal", "hydrogen": [{"nearest_O_Å": 2.565, "its_metals": "Ga at 1.67 Å (3 O), Ga at 1.74 Å (3 O)", "Bader_charge_e": -0.47}], "trapped_electrons": {"of_the_highest_filled_level": "Ga with 3 O has 26% (and gains 0.53 e), Zn with 4 O has 11% (and gains 0.16 e)", "closest_of_those_metals": "Ga–Zn at 2.82 Å, against 3.00 in the perfect film"}, "from_the_chosen_site_Å": 0.37, "film's_change": {"furthest_move": "O by 1.56 Å", "move_over_0.5_Å": "3 O and 1 Zn", "bonds_broken": "2 In–O, 1 Ga–O and 1 Zn–O", "bonds_made": "4 In–O and 2 Zn–O"}, "trapped_electrons'_Kohn–Sham_level_eV": {"r²SCAN": -0.6, "HSE06": -1.21, "DD-PBE0": -2.02, "HISS": -1.87, "HSE06, relaxed": -1.19}, "formation_energy_eV": {"r²SCAN": 4.96, "HSE06": 5.05, "DD-PBE0": 5.1, "HISS": 5.56, "HSE06, relaxed": 5.05}}, {"charge": "−1", "starting_structures": "115, of which 69 gave electrons to the conduction band and 3 trapped their charge elsewhere in the film", "hydrogen_is": "H on metal", "hydrogen": [{"nearest_O_Å": 2.573, "its_metals": "Ga at 1.68 Å (3 O), Ga at 1.75 Å (3 O)", "Bader_charge_e": -0.47}], "trapped_electrons": {"of_the_highest_filled_level": "Ga with 3 O has 20% (and gains 0.79 e), Zn with 3 O has 15% (and gains 0.35 e)", "closest_of_those_metals": "Ga–Zn at 2.52 Å, against 3.00 in the perfect film"}, "from_the_chosen_site_Å": 0.39, "film's_change": {"furthest_move": "O by 1.89 Å", "move_over_0.5_Å": "3 O and 2 Zn", "bonds_broken": "2 In–O, 1 Ga–O and 2 Zn–O", "bonds_made": "4 In–O and 2 Zn–O"}, "atoms_within_3.5_Å_xyz": "H 0.00 0.00 0.00; Ga -0.87 1.26 0.68; Ga 1.41 -1.02 0.20; Zn -1.74 -1.65 0.83; O 1.14 1.77 -1.48; O 0.60 2.31 1.22; O 0.62 -2.62 -0.21; O 2.00 -0.40 1.79; O -1.59 0.41 -2.18; O -2.15 0.38 1.67; Ga -1.95 -1.34 -1.67; O -0.53 -1.90 2.32; O 2.84 -0.64 -0.94; O -1.79 2.52 -0.30; Ga 1.04 3.26 -0.44", "H's_wavenumbers_cm⁻¹": [1609, 917, 734], "trapped_electrons'_Kohn–Sham_level_eV": {"r²SCAN": -0.65, "HSE06": -1.3, "DD-PBE0": -2.09, "HISS": -1.89}, "formation_energy_eV": {"r²SCAN": 4.69, "HSE06": 4.53, "DD-PBE0": 4.2, "HISS": 4.65}, "of_which_the_images'_correction_in_r²SCAN_eV": 0.05, "to_add_for_a_free_energy_eV": {"for its O, against 0.2 bar of O₂": {"100 °C": -0.41}, "for its H, against 0.05 bar of H₂": {"100 °C": 0.32}, "note": "Those two gases can't be in equilibrium together. In H₂, water sets a far lower potential for O, which wasn't calculated."}}], "level_(+1/−1)_from_the_conduction_edge_eV": {"r²SCAN": 0.84, "HSE06": 0.74, "DD-PBE0": 0.38, "HISS": 0.47}, "stable_charge_at_the_conduction_edge,_before_any_hop": {"r²SCAN": "+1", "HSE06": "+1", "DD-PBE0": "+1", "HISS": "+1"}, "those_methods_agree_on_it": true, "formation_energy_of_this_site's_vacancy_with_no_H,_before_any_settling_elsewhere,_by_charge_eV": {"+2": {"r²SCAN": 2.57, "HSE06": 2.83, "DD-PBE0": 3.62, "HISS": 4.0, "HSE06, relaxed": 2.89}, "0": {"r²SCAN": 3.74, "HSE06": 3.61, "DD-PBE0": 3.67, "HISS": 4.15, "HSE06, relaxed": 3.62}}, "energy_of_filling_it_from_H₂,_for_each_H,_with_electrons_at_the_conduction_edge_eV": {"from charge 0 to +1": {"r²SCAN": -0.73, "HSE06": -0.56, "DD-PBE0": -0.23, "HISS": -0.45, "HSE06, relaxed": -0.53}, "from charge +2 to +1": {"r²SCAN": 0.45, "HSE06": 0.22, "DD-PBE0": -0.17, "HISS": -0.3, "HSE06, relaxed": 0.2}}, "notes": ["At charge 0, in r²SCAN, the highest filled level lies over the conduction edge or within 0.6 eV of it, so in a larger cell the band may take its electrons.", "At charge −1, relaxing in HSE06 led to another structure, with a move of 1.0 Å, so that has no value."], "note_on_the_runs": "A run of rough relaxations has up to four, with the time of all and the steps of the longest.", "run_times": ["rough r²SCAN relaxations of a search, in our DFT code, 14 runs (171 atoms): 77 to 475 s each on 8 vCPUs (AMD EPYC, Intel Xeon).", "relaxations with a learned potential, and not DFT, 2 runs (171 atoms): 5 to 7 s each on one shared H100.", "rough r²SCAN relaxations of a search, in our DFT code, 66 runs (171 atoms): 184 to 2,632 s each on 4 vCPUs (AMD EPYC, AMD EPYC 9755, Intel Xeon).", "r²SCAN relaxation and single point, in our DFT code, 5 runs (171 atoms): 183 to 781 s each on 8 vCPUs (AMD EPYC, AMD EPYC 9755).", "single points in HSE06, DD-PBE0, HISS, with the search for lower states, in our DFT code, 3 runs (171 atoms): 42 to 150 s each on one H100.", "HSE06 relaxation and single point, in our DFT code, 3 runs (171 atoms): 29 to 69 s each on one H100.", "single points in HSE06, DD-PBE0, HISS, with the search for lower states, in our DFT code, 2 runs (171 atoms): 38 to 49 s each on one H200.", "HSE06 relaxation and single point, in our DFT code, 2 runs (171 atoms): 22 to 24 s each on one H200.", "r²SCAN force constants by finite differences, in our DFT code, 3 runs (171 atoms): 224 to 359 s each on 8 vCPUs (AMD EPYC, AMD EPYC 9755).", "the molecule O₂ in each method, in our DFT code (2 atoms): 291 s on 8 vCPUs (AMD EPYC).", "the molecule H₂ in each method, in our DFT code (2 atoms): 179 s on 8 vCPUs (AMD EPYC).", "r²SCAN relaxation and single point, in our DFT code (171 atoms): 12 s on one H200.", "single points in r²SCAN, HSE06, DD-PBE0, HISS, with the search for lower states, in our DFT code (171 atoms): 121 s on one H200.", "single points in HSE06, with the search for lower states, in our DFT code (171 atoms): 41 s on one H200."]}